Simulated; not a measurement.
{"formula": "YSc5N6", "space_group": "C2/m", "property": "vacancy", "of": {"defect": "Sc vacancy", "site": ["Sc", "4g", 0, 0.3337, 0], "charge": 0}, "method": {"name": "r²SCAN supercell, relaxed in a fixed cell", "program": "dft", "known_error": "In 25 pure metals the vacancy's energy was 0.3 eV from the measured one on average and up to 1.1 eV off, and five vacancies other than O's in compounds with a gap were 0.2 to 1.1 eV too low; no alloy or metallic compound was checked, and of magnetic compounds only two oxides, whose O vacancies were 0.3 and 0.9 eV too high."}, "notes": ["It is in a supercell of 96 atoms that repeats every 11.2 Å.", "In the compound the chemical potential of Sc is at most its element's, and wherever it is lower, the vacancy costs less by as much.", "Only the neutral defect was calculated, though in a crystal with a gap a charged one may cost less.", "An element's sites are numbered in the order in which the structure lists them."], "caution": "Some of these results are doubtful; see the notes after them.", "structure": {"cell": {"a": 5.6, "b": 9.701, "c": 5.595, "beta": 109.46}, "sites": [["Y", "2a", 0, 0, 0], ["Sc", "2d", 0, 0.5, 0.5], ["Sc", "4g", 0, 0.3337, 0], ["Sc", "4h", 0, 0.1689, 0.5], ["N", "4i", 0.2582, 0, 0.7446], ["N", "8j", 0.2434, 0.3284, 0.7453]], "relaxed_in": "r²SCAN", "starting_structure": "a calculated one from the Alexandria database"}, "values": {"formation_energy_with_its_atom_put_in_its_element_eV": 8.64, "the_same_with_no_atom_moved_eV": 11.03, "element_as": "hcp Sc (space group P6_3/mmc, ferromagnetic in r²SCAN, unlike the real metal; the moments lower that metal by about 40 meV per Sc atom)", "change_of_net_moment_muB": null}, "ground_state": {"method": "r²SCAN", "program": "dft", "energy_above_hull_meV_per_atom": 39, "magnetic_order": "none"}, "notes_on_the_results": {"notes": ["Of the sites that DFT relaxed, the cheapest is Sc2.", "Relaxing moves the nearest atoms: 6 N by 0.19 Å outwards.", "It has no moment in this cell, where both spins share an odd number of electrons equally, though a lone vacancy would have at least one unpaired. The crystal's gap in r²SCAN is 0.38 eV, and the vacancy leaves 3.0 holes in the valence band or near it. Electrons or holes crowd the band of so small a cell, and an estimate of that, 0.91 eV, has been taken off the energy. Even so, the vacancy's energy can lie 0.5 eV from a lone one's.", "Many real oxides, nitrides and halides trap a hole on one or two anions beside a cation's vacancy, and a functional without exact exchange tends to spread it. So such a vacancy's empty levels may lie much deeper in the gap, and nothing here shows that it is a shallow acceptor.", "A learned potential (PET-OMat) gave DFT its first guesses, and found no other low minimum by pushing the atoms around this vacancy. 20 further starting structures for DFT had a new bond between two of the vacancy's anions, or one anion moved into the empty site. Those gave no clearly lower form. Also relaxed: Sc1 from its first guess, 0.28 eV higher (its largest move is N's 0.19 Å); Sc3 from its first guess, 0.29 eV higher (its largest move is N's 0.20 Å); Sc2 from a starting structure with bonded anions, 2.01 eV higher (its largest move is N's 1.94 Å, its shortest new contact is N–N at 1.32 Å and its highest filled level lies about 0.1 eV above the valence band); Sc2 from a starting structure with bonded anions, 2.03 eV higher; Sc2 from a starting structure with bonded anions, 2.07 eV higher; Sc1 from a starting structure with bonded anions, 2.10 eV higher; Sc3 from a starting structure with bonded anions, 2.12 eV higher; Sc2 from a starting structure with bonded anions, 2.15 eV higher; Sc3 from a starting structure with bonded anions, 2.21 eV higher; Sc2 from a starting structure with an anion in the empty site, 2.29 eV higher; Sc2 from a starting structure with an anion in the empty site, 2.37 eV higher; Sc1 from a starting structure with bonded anions, 2.38 eV higher; and 7 more.", "The remaining notes are on the crystal's structure and ground state.", "In r²SCAN, a gap as narrow as this crystal's is often half the real one, or less."]}, "run_times": {"this_property": ["The learned potential PET-OMat, relaxations of a supercell with a vacancy (95 atoms, 3 defect positions): 67 s on 16 vCPUs (AMD EPYC).", "r²SCAN relaxation in a fixed cell, 46 runs (8 k-points): from 29 s (95 atoms, 4 steps) to 4.3 min (95 atoms, spin-polarised, 11 steps) on 16 vCPUs (AMD EPYC), summing to 83 min.", "r²SCAN single point, 57 runs (95 atoms): from 18 s (8 k-points) to 5.0 min (36 k-points, spin-polarised) on 16 vCPUs (AMD EPYC), summing to 70 min.", "r²SCAN single point (12 atoms, 64 k-points): 4 s on 4 vCPUs (AMD EPYC 9R45).", "Together these used 41 vCPU-hours.", "Its runs, timed or not, include those on the perfect crystal, but not any shared ones behind its element's energy."]}}